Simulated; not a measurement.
{"formula": "LiGdW2O8", "space_group": "P-1", "property": "relaxed structure and formation energy", "method": {"name": "r²SCAN", "program": "dft", "known_error": "On oxides and halides in our tests, it missed measured formation enthalpies by 0.07 eV per atom and volumes by 1% on average. Its competing phases and elements may have used any of our builds. Put on one zero, their energies agreed within 0.13 meV per atom in nine of ten, but about one magnetic run in fifty ended in another state."}, "notes": ["A learned potential took the relaxation's first steps, and DFT finished it. No distortion of lower symmetry was looked for, except any that an order of spins or orbitals brings, so the crystal may be unstable against one.", "The values with spin–orbit coupling rest on a further run, with no atom moved and the spins started along c. All the others leave it out.", "The hull is built from a list of measured and predicted phases of these elements, in the same method. Most of those were relaxed by a learned potential and then loosely by DFT, which in a few left the potential's cell as it was.", "In our tests the cohesive energies of 22 transition metals missed by 0.4 eV per atom on average, and a compound carries its elements' errors in proportion.", "A label such as W1 counts that element's sites, in the structure's order.", "The formation energy is relative to bcc Li, ferromagnetic hcp Gd, bcc W and O₂ molecules.", "In a wide-gap oxide of Ti, V, Nb, Ta, Mo or W, the gap in r²SCAN is typically 0 to 15% below the measured edge of absorption, by our tests.", "r²SCAN can choose the wrong magnetic order, or give one to a crystal that really has none."], "caution": "Some of these results are doubtful; see the notes after them.", "structure": {"cell": {"a": 7.021, "b": 7.301, "c": 7.374, "alpha": 114.66, "beta": 115.23, "gamma": 91.29}, "sites": [["Li", "2i", 0.2534, 0.1727, 0.5016], ["Gd", "2i", 0.1792, 0.7865, 0.9582], ["W", "2i", 0.2585, 0.7954, 0.5284], ["W", "2i", 0.3534, 0.3962, 0.2067], ["O", "2i", 0.0426, 0.8075, 0.5991], ["O", "2i", 0.1347, 0.4878, 0.3006], ["O", "2i", 0.1793, 0.1379, 0.0608], ["O", "2i", 0.1787, 0.8615, 0.3032], ["O", "2i", 0.2862, 0.4885, 0.0083], ["O", "2i", 0.3849, 0.6725, 0.7647], ["O", "2i", 0.4513, 0.0382, 0.7517], ["O", "2i", 0.4849, 0.3278, 0.5124]], "relaxed_in": "r²SCAN", "before_relaxation": {"source": "a guess, made by putting other elements into another crystal's structure, and relaxing or resizing it with learned potentials", "space_group": "P-1", "cell": {"a": 7.088, "b": 7.331, "c": 7.398, "alpha": 113.96, "beta": 115.51, "gamma": 91.61}, "sites": [["Li", "2i", 0.2432, 0.168, 0.4815], ["Gd", "2i", 0.1802, 0.7902, 0.9587], ["W", "2i", 0.2586, 0.792, 0.5261], ["W", "2i", 0.3534, 0.3979, 0.2084], ["O", "2i", 0.0459, 0.8083, 0.601], ["O", "2i", 0.1365, 0.4881, 0.3052], ["O", "2i", 0.1767, 0.1411, 0.0654], ["O", "2i", 0.1767, 0.8626, 0.303], ["O", "2i", 0.2791, 0.4932, 0.0103], ["O", "2i", 0.3881, 0.6702, 0.7687], ["O", "2i", 0.4582, 0.0297, 0.7504], ["O", "2i", 0.4853, 0.329, 0.5122]]}}, "values": {"formation_energy_eV_per_atom": -2.722, "energy_above_hull_meV_per_atom": 0, "cohesive_energy_eV_per_atom": 6.41, "band_gap_eV": 3.84, "gap_is_direct": false, "least_direct_gap_eV": 3.94, "density_g_per_cm3": 7.27, "volume_Å3_per_atom": 12.56, "magnetic_order": "ferromagnetic", "kind_of_order_is_decided_in_this_method": false, "net_moment_μB_per_formula_unit": 7.0, "formation_energy_with_spin_orbit_eV_per_atom": -2.712, "band_gap_with_spin_orbit_eV": 3.81, "dimensions_of_bonding": 3, "is_polar": false, "nearest_neighbours_Å": {"W–O": 1.75, "Li–O": 1.91, "Gd–O": 2.35}, "neighbours": {"Li": "4 O (3 at 1.91 to 2.02 and 1 at 2.38 Å) [LiO₄, with angles of 74 to 129°]", "Gd": "8 O at 2.35 to 2.55 Å", "W1": "6 O (3 at 1.79 to 1.80 and 3 at 2.04 to 2.16 Å) [WO₆ octahedron, uneven bonds, angles 72 to 107°]", "W2": "6 O (5 at 1.75 to 2.01 and 1 at 2.32 Å) [WO₆ octahedron, uneven bonds, angles 74 to 107°]", "O1 and O4": "1 W at 1.79 Å, 1 Li at 1.92 to 2.02 Å and 1 Gd at 2.37 to 2.48 Å", "O2": "2 W at 1.96 and 2.04 Å (106° apart) and 1 Gd at 2.35 Å", "O3": "1 W at 1.81 Å and 2 Gd at 2.35 and 2.55 Å", "O5": "1 W at 1.75 Å and 1 Gd at 2.44 Å", "O6": "2 W at 1.86 and 2.16 Å (112° apart) and 1 Gd at 2.37 Å", "O7": "1 W at 1.80 Å, 1 Li at 2.38 Å and 1 Gd at 2.40 Å", "O8": "1 Li at 1.91 Å and 3 W (1 at 2.01, 1 at 2.11 and 1 at 2.32 Å)"}, "shortest_distances_of_other_pairs_Å": {"Li–W": 2.84, "W–W": 3.2, "Gd–W": 3.43, "Li–Gd": 3.59}, "lowest_mixture_of_other_formulas": [{"formula": "Gd2W3O12", "space_group": "C2/c", "share_of_atoms": 0.708, "formation_energy_eV_per_atom": -2.836, "structure_is_from": "the Materials Project"}, {"formula": "Li2WO4", "space_group": "R-3", "share_of_atoms": 0.292, "formation_energy_eV_per_atom": -2.422, "structure_is_from": "the Materials Project"}], "energy_above_that_mixture_meV_per_atom": -6}, "notes_on_the_results": {"notes": ["The lowest orders that were compared lie within 1 meV per magnetic atom of each other, so in this method the crystal would order only below about 10 K, if at all, unless other pairs of spins couple more strongly.", "Through its 4 O, Li shares an edge with 1 W, and corners with 3 Gd and 4 W. Through its 8 O, Gd shares edges with 1 Gd and 2 W, and corners with 3 Li and 6 W. Through its 6 O, W1 shares edges with 1 Li, 1 Gd and 2 W, and corners with 2 Li and 3 Gd. Through its 6 O, W2 shares edges with 1 Gd and 3 W, and corners with 2 Li and 3 Gd.", "Another structure of this formula, one built by analogy with a form of LiTbW₂O₈, in space group P2/c, is level with the crystal, and has nearly the same volume.", "The magnetic order is undecided, since the lowest states are too close to rank with confidence.", "The band gap runs from the top of the valence bands at a point near k = (−0.43, 0.03, 0.25) in the majority spin to the bottom of the conduction bands at a point near k = (0.16, −0.15, 0.35) in the other. The least direct gap within one spin lies at the zone-boundary point k = (0.5, 0, 0). Here k is in the reciprocal axes of the conventional cell."]}, "run_times": {"relaxation_and_ground_state": ["The learned potential PET-OMat, first guess at the structure, which DFT may not use (24 atoms): 10 s on 4 vCPUs (Intel Xeon).", "r²SCAN single point, 24 runs (spin-polarised): from 10 s (24 atoms, 48 k-points, light settings) to 74 s (24 atoms, 150 k-points) on 16 vCPUs, summing to 11 min.", "r²SCAN relaxation (24 atoms, 36 k-points, spin-polarised, 9 steps): 29 s on 16 vCPUs (Intel Xeon).", "r²SCAN single point with band energies, 4 runs (24 atoms, spin-polarised): from 26 s (3×3×3 k-mesh, bands at 20 k-points) to 53 s (150 k-points, bands at 59 k-points) on 16 vCPUs (Intel Xeon), summing to 3.0 min.", "r²SCAN+SOC single point with band energies (24 atoms, 3×3×3 k-mesh, bands at 20 k-points): 52 s on 16 vCPUs (Intel Xeon).", "Together these used 4.1 vCPU-hours."]}}